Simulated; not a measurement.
{"formula": "CoSb2", "space_group": "Pnnm", "property": "orbital make-up of the electronic states", "method": {"name": "r²SCAN, with Löwdin's projections of the states", "program": "our DFT code", "known_error": "In our tests on 61 crystals, our DFT code and VASP agreed within 0.05 eV on a centre and 1 point on a share nine times in ten, but another choice of orbitals often changes a share by 10 to 60% of itself, and typically moves a centre by 0.1 eV, or by 0.3 for an early metal's d and 0.7 for a metal's p."}, "notes": ["Our DFT code projects the states on free atoms' orbitals, made orthogonal by Löwdin's method, and our own script averages over energy, so counts and shares are approximate.", "A shell's centre is the mean energy of the middle 80% of its filled states, over all its element's atoms, and its marks are the means around their 10% and 90% points. Its count includes its share of the bonds, so a formally empty shell has one too.", "Energies are from the Fermi level, and states are counted down to −12 eV, or −17 for Sb 5s and Sb 5p. A shell may have gaps between its marks, so its centre is a mean and needn't be a level. Weight in a distant band can pull a mark far out, and the centre too.", "Densities of states are of both spins, and are converged to about 5%, except beside narrow peaks and in dips. Those at the Fermi level are averaged over about 0.1 eV, so beside a steep edge they take in its tail.", "The rest of the states lies in shells that aren't named, such as most elements' outer s, or in no orbital, as between the atoms. Most metals' empty p shells aren't projected on, so their neighbours' counts and shares take in part of that weight.", "These states are calculated without spin–orbit coupling, which would split Sb 5p.", "The remaining notes are on the crystal's structure and ground state.", "A real form can lie above another if it is made at high pressure or temperature. DFT can also misrank two forms, as r²SCAN puts rutile above anatase, and hcp Co above bcc.", "r²SCAN puts the magnetic metals Cr, Fe and Co too low in energy beside many of their compounds, so one that has been made can seem unstable, most of all where that element is among its competing phases."], "caution": "The crystal's structure or ground state is in some doubt; see the notes after the results.", "structure": {"cell": {"a": 5.576, "b": 6.386, "c": 3.39}, "sites": [["Co", "2a", 0, 0, 0], ["Sb", "4g", 0.2005, 0.3581, 0]], "relaxed_in": "r²SCAN", "starting_structure": "a calculated one from the Materials Project"}, "values": {"filled_shells": {"Co 3d": {"electrons_per_atom": 8.1, "centre_eV": -1.63, "lower_mark_eV": -3.2, "upper_mark_eV": -0.6}, "Sb 5s": {"electrons_per_atom": 1.7, "centre_eV": -9.35, "lower_mark_eV": -11.7, "upper_mark_eV": -5.0}, "Sb 5p": {"electrons_per_atom": 3.3, "centre_eV": -3.24, "lower_mark_eV": -7.3, "upper_mark_eV": -0.9}}, "states_at_the_fermi_level_per_eV_per_atom": 0.28, "mean_states_per_eV_per_atom_in_ranges_from_the_fermi_level": {"−1.5 to 0 eV": 1.15, "−0.3 to 0 eV": 0.39, "0 to 0.3 eV": 0.22, "0 to 1.5 eV": 0.38}, "shares_at_the_fermi_level_percent": {"Co 3d": 54, "Sb 5p": 39, "Sb 5s": 4, "the rest": 4}, "states_at_the_fermi_level_per_eV_per_atom_of_its_element": {"Co 3d": 0.46, "Sb 5s": 0.016, "Sb 5p": 0.16}}, "ground_state": {"method": "r²SCAN", "program": "our DFT code", "energy_above_hull_meV_per_atom": 46, "magnetic_order": "none"}, "notes_on_the_results": {"notes": ["Within 1.5 eV of the Fermi level the density of states, per eV and atom and averaged over about 0.1 eV, is highest (2.33) at −1.45 eV. It stays above half of that from −2.12 to −1.12 eV. Within 1.5 eV of the Fermi level it is lowest (0.18) at +0.40 eV.", "The remaining notes are on the crystal's structure and ground state.", "Another structure of this formula, one from the Materials Project in space group P2_1/c, lies 10 meV per atom below the crystal."]}, "run_times": {"this_property": ["Our DFT code, r²SCAN single point with density of states (6 atoms, 462 k-points, 2,508-point k-mesh for the density of states): 10 s on 16 vCPUs (AMD EPYC)."]}}